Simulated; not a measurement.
{"formula": "Ga2SnBi2", "space_group": "I4/mmm", "property": "plasma frequency and Fermi velocity", "method": {"name": "r²SCAN+rVV10", "program": "The DFT code and BoltzTraP2 26.3.1", "known_error": "In our tests on 28 metals, its plasma frequencies missed the measured ones by 13% in the median and were mostly too high, most of all in the magnets Fe and FeSn, at 1.7 and 2.6 times the measured."}, "notes": ["BoltzTraP2 interpolated the bands from 975 irreducible k-points. The sums over the Fermi surface are at 300 K, without spin–orbit coupling. The plasma frequency is Drude's, unscreened. All electrons are taken to have one mean free path λ, which isn't calculated. Correlations that make electrons heavier are left out."], "structure": {"cell": {"a": 3.86, "c": 17.281}, "sites": [["Ga", "4d", 0, 0.5, 0.25], ["Sn", "2a", 0, 0, 0], ["Bi", "4e", 0, 0, 0.3949]], "relaxed_in": "r²SCAN+rVV10", "starting_structure": "a calculated one from the Alexandria database"}, "values": {"plasma_frequency_eV": 7.65, "rms_fermi_velocity_1e5_m_per_s": 11.6, "resistivity_times_mean_free_path_1e-16_ohm_m2": 10.2, "lowest_plasma_frequency_eV": 7.07, "highest_plasma_frequency_eV": 7.92, "resistivity_times_mean_free_path_along_best_axis_1e-16_ohm_m2": 9.48, "resistivity_times_mean_free_path_along_worst_axis_1e-16_ohm_m2": 12.2}, "ground_state": {"method": "r²SCAN+rVV10", "program": "dft", "energy_above_hull_meV_per_atom": 176, "magnetic_order": "none"}, "notes_on_the_results": {"notes": ["The plasma frequency is 7.92 eV in the ab plane and 7.07 along c, with a root mean square of 7.65. On their own k-mesh, these sums have 0.43 states per eV and atom at the Fermi level.", "The resistivity times λ is 9.48 × 10⁻¹⁶ Ω m² in the ab plane and 12.2 along c, with a harmonic mean of 10.2."]}, "run_times": {"this_property": ["r²SCAN+rVV10 single point with band energies, 2 runs (5 atoms, 400 k-points): 8 s (bands at 65 k-points) and 18 s (bands at 157 k-points) on 4 vCPUs (AMD EPYC).", "r²SCAN+rVV10 single point with band energies, 5 runs (5 atoms, 400 k-points): from 9 s (bands at 387 k-points) to 16 s (bands at 975 k-points) on 16 vCPUs (AMD EPYC), summing to 57 s.", "BoltzTraP2, band interpolation and Boltzmann transport, 4 runs (5 atoms, 7 bands): from 11 s (65 irreducible k-points) to 20 s (975 irreducible k-points) on 4 vCPUs (AMD EPYC), summing to 58 s.", "Together these used 21 vCPU-minutes."]}}